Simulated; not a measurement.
{"formula": "ZrP2S7", "space_group": "Fddd", "property": "vacancy", "of": {"defect": "P vacancy", "charge": 0}, "method": {"name": "r²SCAN+rVV10 supercell, relaxed in a fixed cell", "program": "dft", "known_error": "In 25 pure metals the vacancy's energy was 0.3 eV from the measured one on average and up to 1.1 eV off, and five vacancies other than O's in compounds with a gap were 0.2 to 1.1 eV too low; no alloy or metallic compound was checked, and of magnetic compounds only two oxides, whose O vacancies were 0.3 and 0.9 eV too high."}, "notes": ["It is in a supercell of 120 atoms that repeats every 14.9 Å.", "In the compound the chemical potential of P is at most its element's, and wherever it is lower, the vacancy costs less by as much.", "Only the neutral defect was calculated, though in a crystal with a gap a charged one may cost less.", "The remaining notes are on the crystal's structure and ground state.", "The gap in r²SCAN+rVV10 is typically 20 to 30% too narrow, by our tests."], "structure": {"origin_choice": 2, "cell": {"a": 8.622, "b": 14.912, "c": 29.794}, "sites": [["Zr", "16g", 0.125, 0.125, 0.0152], ["P", "32h", 0.1294, 0.317, 0.182], ["S", "16f", 0.125, 0.4011, 0.125], ["S", "32h", 0.0318, 0.2836, 0.4242], ["S", "32h", 0.0751, 0.0039, 0.9474], ["S", "32h", 0.0889, 0.3441, 0.732]], "relaxed_in": "r²SCAN+rVV10", "starting_structure": "a calculated one from the Materials Project"}, "values": {"formation_energy_with_its_atom_put_in_its_element_eV": 2.79, "the_same_with_no_atom_moved_eV": 6.57, "element_as": "black P (space group Cmce; measured enthalpies usually start from red P or else from white P, which lies higher)", "change_of_net_moment_muB": 1.0}, "ground_state": {"method": "r²SCAN+rVV10", "program": "dft", "energy_above_hull_meV_per_atom": 0, "magnetic_order": "none"}, "notes_on_the_results": {"notes": ["Relaxing moves the nearest atoms: 4 S by between 1.31 Å inwards and 0.10 Å outwards. The distances that shorten by 0.4 Å or more, to under 3.6 Å, are 1 S–S from 3.47 to 2.04 Å, 1 S–S from 3.20 to 2.06 Å, 1 S–Zr from 5.02 to 3.52 Å, 1 S–S from 3.40 to 2.80 Å and 1 S–S from 4.24 to 3.50 Å.", "The crystal's gap in r²SCAN+rVV10 is 1.85 eV, and the vacancy leaves 1.0 electrons in it, about 0.3 eV above the valence band, and 1.0 empty states in it, about 0.9 eV above the valence band. Further filled levels lie up to about 0.1 eV above the valence band.", "A learned potential (PET-OMat) gave DFT its first guess. It also pushed the atoms around this vacancy to look for other minima, and the lowest that it reached in that way led DFT to a higher form. DFT also started from the undistorted crystal, and that gave the form that counts. Ten further starting structures for DFT had a new bond or two between the vacancy's anions, or one anion moved into the empty site. Those gave no clearly lower form. Also relaxed: the same site from a pushed guess, 0.06 eV higher (its largest move is S's 1.85 Å, its shortest new contact is S–S at 2.01 Å and its highest filled level lies about 0.4 eV above the valence band); the same site from a starting structure with bonded anions, 0.18 eV higher (its largest move is S's 1.30 Å and its shortest new contact is S–S at 2.04 Å); the same site from its first guess, 0.20 eV higher (its largest move is S's 1.09 Å and its shortest new contact is S–S at 2.02 Å); the same site from a starting structure with an anion in the empty site, 0.22 eV higher; the same site from a starting structure with an anion in the empty site, 0.44 eV higher; the same site from a starting structure with bonded anions, 0.66 eV higher."]}, "run_times": {"this_property": ["The learned potential PET-OMat, relaxations of a supercell with a vacancy (119 atoms, 1 defect position): 97 s on 16 vCPUs (Intel Xeon).", "r²SCAN+rVV10 relaxation in a fixed cell, 27 runs (3 k-points): from 42 s (120 atoms, 6 steps) to 2.4 min (119 atoms, spin-polarised, 10 steps) on 16 vCPUs (AMD EPYC), summing to 42 min.", "r²SCAN+rVV10 single point, 31 runs: from 10 s (40 atoms, 27 k-points) to 2.3 min (119 atoms, 9 k-points, spin-polarised) on 16 vCPUs (AMD EPYC), summing to 29 min.", "r²SCAN+rVV10 single point (40 atoms, 9 k-points): 19 s on 4 vCPUs (AMD EPYC).", "Together these used 20 vCPU-hours.", "Its runs, timed or not, include those on the perfect crystal, but not any shared ones behind its element's energy."]}}